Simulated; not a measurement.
{"formula": "Tb2Ge2O7", "space_group": "P4_12_12", "property": "band gap", "method": {"name": "HSE06, without phonons or spin–orbit coupling", "program": "our DFT code", "known_error": "In our tests on crystals other than halides to which it gave 4 to 6 eV, HSE06 missed 14 measured band gaps by 0.4 eV on average, nearly always too narrow, and 28 edges of absorption by as much, either way."}, "notes": ["Real 4f levels can lie within the gap, and absorb light below it.", "The remaining notes are on the crystal's structure and ground state.", "Tb is calculated as trivalent, with its 4f electrons held in the core, so their moment and levels are left out. Its PAW file is pslibrary's, regenerated with an added f projector that was set by agreement with VASP."], "values": {"band_gap_eV": 5.75, "gap_type": "direct", "valence_top_at": "Γ", "conduction_bottom_at": "Γ", "least_direct_gap_eV": 5.75}, "structure": {"cell": {"a": 6.834, "c": 12.456}, "sites": [["Tb", "8b", 0.1246, 0.352, 0.1149], ["Ge", "8b", 0.0994, 0.1533, 0.63], ["O", "4a", 0.8038, 0.8038, 0], ["O", "8b", 0.0301, 0.0764, 0.874], ["O", "8b", 0.0626, 0.6621, 0.1783], ["O", "8b", 0.1431, 0.314, 0.2953]], "relaxed_in": "r²SCAN", "starting_structure": "a calculated one from the Materials Project"}, "ground_state": {"method": "r²SCAN", "program": "our DFT code", "energy_above_hull_meV_per_atom": 0, "band_gap_eV": 4.62, "magnetic_order_without_4f_moments": "none"}, "notes_on_the_results": {"notes": ["The remaining notes are on the crystal's structure and ground state.", "Tb's filled 4f level can really lie above the anions' bands, and narrow the gap greatly. Tb₂O₃'s measured optical gap is 3.8 eV (quoted by Gillen et al., arXiv:1208.0503), while in our test HSE06 gave 5.1 with Tb's 4f shell frozen."]}, "run_times": {"this_property": ["Our DFT code, HSE06 single point with band energies (44 atoms, 8 k-points, bands at 3 k-points): 4.2 min on 16 vCPUs (AMD EPYC)."]}}